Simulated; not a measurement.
{"formula": "CuAl2", "space_group": "I4/mmm", "property": "electric field gradients and quadrupole couplings", "method": {"name": "r²SCAN", "program": "dft", "known_error": "In our tests on 74 crystals, 83 quadrupole couplings of various elements lay typically 10% from the measured ones, and within 25% four times in five, though small ones can be far off."}, "notes": ["The gradients are for atoms at rest. Vzz is the tensor's principal value of largest size. A coupling is the size of eQVzz/h, for the isotope's tabulated quadrupole moment Q (Stone, IAEA, INDC(NDS)-0833, 2021)."], "caution": "Some of these results are doubtful; see the notes after them.", "values": {"sites": {"Cu": {"Vzz_1e21_V_per_m2": 0.53, "asymmetry": 0.0, "Vzz_axis": "along c", "isotope": "63Cu", "quadrupole_coupling_size_MHz": 2.8, "highest_NQR_line_MHz": 1.4}, "Al": {"Vzz_1e21_V_per_m2": 0.25, "asymmetry": 0.0, "isotope": "27Al", "quadrupole_coupling_size_MHz": 0.872, "highest_NQR_line_MHz": 0.262}}}, "measured": ["Measured on Al2Cu (I4/mcm): field gradient asymmetry 0.413 (for Al, at room temperature, by nuclear magnetic resonance, on a polycrystal)."], "structure": {"cell": {"a": 2.756, "c": 11.219}, "sites": [["Cu", "2a", 0, 0, 0], ["Al", "4e", 0, 0, 0.3455]], "relaxed_in": "r²SCAN", "starting_structure": "a calculated one from the Alexandria database"}, "ground_state": {"method": "r²SCAN", "program": "dft", "energy_above_hull_meV_per_atom": 123, "magnetic_order": "none"}, "notes_on_the_results": {"notes": ["At Cu, a coarser mesh of k-points changes the gradient by 7%.", "By Löwdin's projections, Cu's d orbitals hold 9.70 electrons, and dxy + dx²−y² − (dxz + dyz)/2 − dz² is +0.02, with z along the axis of Vzz. These counts move charge from anions to cations, so they compare only between sites with like neighbours, and to about 0.03 electron. A positive imbalance makes Vzz more positive, but uneven p orbitals, which aren't counted, often outweigh it.", "At Al, a coarser mesh of k-points may change the gradient by up to a quarter, or by 0.04 × 10²¹ V/m² where it is small.", "The remaining notes are on the crystal's structure and ground state.", "The crystal lies 123 meV per atom above another structure of this formula, one from the Materials Project in space group Fm-3m."]}, "run_times": {"this_property": ["r²SCAN single point with electric field gradients (3 atoms, 24,696 k-points): 8 s on 16 vCPUs (Intel Xeon).", "r²SCAN single point with electric field gradients (3 atoms, 9,000 k-points): 12 s on 4 vCPUs (Intel Xeon).", "r²SCAN single point (3 atoms, 4,608 k-points): 9 s on 4 vCPUs (Intel Xeon).", "Together these used 3.5 vCPU-minutes."]}}